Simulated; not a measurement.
{"formula": "CsSnBr3", "space_group": "Pm-3m", "property": "orbital make-up of the electronic states", "method": {"name": "r²SCAN+rVV10, with Löwdin's projections of the states", "program": "our DFT code", "known_error": "In our tests on 61 crystals, our DFT code and VASP agreed within 0.05 eV on a centre and 1 point on a share nine times in ten, but another choice of orbitals often changes a share by 10 to 60% of itself, and typically moves a centre by 0.1 eV, or by 0.3 for an early metal's d and 0.7 for a metal's p."}, "notes": ["Our DFT code projects the states on free atoms' orbitals, made orthogonal by Löwdin's method, and our own script averages over energy, so counts and shares are approximate.", "A shell's centre is the mean energy of the middle 80% of its filled states, over all its element's atoms, and its marks are the means around their 10% and 90% points. Its count includes its share of the bonds, so a formally empty shell has one too.", "Energies are from the valence-band top, and states are counted down to −17 eV. A shell may have gaps between its marks, so its centre is a mean and needn't be a level. Weight in a distant band can pull a mark far out, and the centre too.", "The shares of the highest filled and the lowest empty state are means over any states that are degenerate with them. Those within 0.3 eV can differ, since a flatter band nearby can outweigh that state.", "The rest of the states lies in shells that aren't named, such as most elements' outer s, or in no orbital, as between the atoms. Most metals' empty p shells aren't projected on, so their neighbours' counts and shares take in part of that weight.", "The empty d shell of Cs isn't projected on, so the other atoms' shares take in part of that weight.", "These states are calculated without spin–orbit coupling, which would split Br 4p, Cs 5p and Sn 5p, and could mix or swap the make-up of the band edges.", "The remaining notes are on the crystal's structure and ground state.", "A real form can lie above another if it is made at high pressure or temperature. DFT can also misrank two forms, as r²SCAN puts rutile above anatase, and hcp Co above bcc.", "The ground state's two gaps alone don't show whether spin–orbit coupling has inverted the bands.", "With spin–orbit coupling a gap in r²SCAN+rVV10 is usually too narrow, unless the bands are inverted, so it needn't be nearer the real one than the gap without."], "caution": "Some of these results are doubtful; see the notes after them.", "structure": {"cell": {"a": 5.773}, "sites": [["Cs", "1a", 0, 0, 0], ["Sn", "1b", 0.5, 0.5, 0.5], ["Br", "3c", 0, 0.5, 0.5]], "relaxed_in": "r²SCAN+rVV10", "starting_structure": "a calculated one from the Materials Project"}, "values": {"filled_shells": {"Cs 5p": {"electrons_per_atom": 6.0, "centre_eV": -9.72, "lower_mark_eV": -9.7, "upper_mark_eV": -9.7}, "Sn 5s": {"electrons_per_atom": 1.9, "centre_eV": -6.68, "lower_mark_eV": -10.1, "upper_mark_eV": -1.8}, "Sn 5p": {"electrons_per_atom": 1.6, "centre_eV": null, "lower_mark_eV": null, "upper_mark_eV": -2.7}, "Br 4p": {"electrons_per_atom": 5.5, "centre_eV": -4.05, "lower_mark_eV": -5.9, "upper_mark_eV": -3.1}}, "shares_within_0.3_eV_of_the_valence_band_top_percent": {"Br 4p": 50, "Sn 5s": 39, "Sn 5p": 9, "the rest": 2}, "shares_within_0.3_eV_of_the_conduction_band_bottom_percent": {"Sn 5p": 84, "Br 4p": 3, "the rest": 13}, "shares_of_the_highest_filled_state_percent": {"Br 4p": 56, "Sn 5s": 43}, "shares_of_the_lowest_empty_state_percent": {"Sn 5p": 87, "the rest": 13}}, "ground_state": {"method": "r²SCAN+rVV10", "program": "our DFT code", "energy_above_hull_meV_per_atom": 6, "magnetic_order": "none"}, "notes_on_the_results": {"notes": ["Part of Sn 5p lies far down, among the s bands, which pull its lower mark down to −16.4 eV, and can pull its centre too, which comes out at −6.52 eV, so neither is given as a value.", "The highest energy at which Cs 5p holds most of the states is −9.65 eV, and the next band begins 0.15 eV above that.", "At the valence-band top the band is so light that few k-points lie near it, so the shares within 0.3 eV of it may be off by 10 points.", "The remaining notes are on the crystal's structure and ground state.", "Another structure of this formula, one from the Materials Project in space group Pnma, lies 6 meV per atom below the crystal.", "In r²SCAN+rVV10, a gap as narrow as this crystal's is often half the real one, or less."]}, "run_times": {"this_property": ["Our DFT code, r²SCAN+rVV10 single point with density of states (5 atoms, 5×5×5 k-mesh, 10×10×10 k-mesh for the density of states): 14 s on 4 vCPUs (AMD EPYC)."]}}